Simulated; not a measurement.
{"title": "Pt dissolved in Re", "series": ["Guests in Re, on the host's site", "Pt in elemental metals, on the host's site"], "method": "Plane-wave PAW DFT in our DFT code, in a neutral periodic cell of the ideal crystal, of fixed size, at 0 K, with no zero-point energy or spin–orbit coupling. The learned potential PET-OMat-S 1.0 proposed starting structures, and gives none of the values. r²SCAN relaxed them with quicker settings: a 2×2×2 k-mesh, a smearing of 0.2 eV, coarser grids, larger cores for a host's late metals, and plane waves that fade out around 390 eV. r²SCAN's energies are single points at those structures, on a 6×6×5 mesh (interpolated from a coarser one) with that cutoff at 570 eV and a search for lower electronic and magnetic states, and are extrapolated from a smearing of 0.1 eV to none. PBEsol, RPBE and optB86b-vdW gave single points on the coarse mesh, with spin only where r²SCAN has moments and with those structures stretched to each one's own lattice, and take r²SCAN's correction for the mesh.", "definitions": "A solution energy is that of putting one guest atom in the crystal, and is positive where that costs energy. The guest comes from face-centred cubic Pt. A removed host atom joins the host. A relaxation volume is by how much the defect would swell the crystal at a fixed shape (which the bulk modulus also assumes), from the cell's pressure. The strain energy is roughly what that swelling would take off the solution energy, and hasn't been taken off. A route's highest saddle includes the making of any vacancy, and so is its activation energy in equilibrium, along its easiest direction. Routes and sites that aren't listed aren't compared, and may be lower.", "known_errors": "These solution energies haven't been checked against measurements. In metals, solutes' activation energies by vacancies were on average 6% off the measured ones, and their differences 74%. That misses our mark for the differences. In tests, a final mesh 1.6 times as dense moved 9 solution energies by 0.03 eV on average (0.9% of their size, and 0.06 eV at most). Cells of twice the size moved 15 solution energies by 0.05 eV on average (1.4% of their size, and 0.19 eV at most). VASP in our DFT code's place moved 9 solution energies by 0.01 eV on average (0.3% of their size, and 0.03 eV at most).", "host": {"name": "Re", "structure": "hexagonal close-packed", "space_group": "P6_3/mmc (194)", "r²SCAN lattice constants, Å": [2.759, 2.759, 4.46], "r²SCAN bulk modulus, GPa": 387, "supercell": "96 sites, at least 11.04 Å from their images"}, "sites": {"on the Re site": {"solution energy, eV": {"r²SCAN": -0.76, "PBEsol": -0.72, "RPBE": -0.63, "optB86b-vdW": -0.64}, "agreement": "r²SCAN, PBEsol, RPBE and optB86b-vdW put it from -0.76 to -0.63 eV, a spread of 17% of r²SCAN's value.", "in r²SCAN": {"guest's nearest atoms' distances, Å": {"Re": [2.74, 2.74, 2.74, 2.74, 2.74, 2.74, 2.76, 2.76, 2.76, 2.76, 2.76, 2.76]}, "guest's Bader charge, e": -0.88, "guest's Bader volume, Å³": 16.2, "guest's moment, μB": 0.0, "relaxation volume, Å³": -0.2, "those distances in the perfect crystal, Å": {"Re": [2.74, 2.74, 2.74, 2.74, 2.74, 2.74, 2.76, 2.76, 2.76, 2.76, 2.76, 2.76]}, "guest's distance from the site, Å": 0.0, "largest move of a host atom, Å": 0.06, "strain energy of the fixed cell, eV": 0.0, "atoms around the guest (x y z from it, Å)": "Re 0.01 1.60 -2.22; Re -1.38 -0.80 -2.22; Re -1.38 -0.80 2.23; Re 0.01 1.60 2.23; Re 1.39 -0.80 -2.23; Re 1.39 -0.80 2.23; Re -1.40 -2.38 0.00; Re 1.36 2.40 0.00; Re -2.76 -0.02 0.00; Re -1.36 2.40 0.00; Re 2.76 -0.02 0.00; Re 1.40 -2.38 0.00"}}}, "compared": {"each route's highest saddle over the guest on its lowest site, eV": {"by vacancies": {"r²SCAN": 5.41, "PBEsol": 5.7, "RPBE": 5.08, "optB86b-vdW": 5.37}}}, "run_times": ["r²SCAN relaxation of the perfect supercell, in our DFT code (96 atoms): 49 s on 16 vCPUs (AMD EPYC).", "r²SCAN single points at the full cutoff, on the fine mesh with a search for lower electronic states, and on the coarse mesh, in our DFT code, 2 runs (96 atoms): 36 to 43 s each on one H100.", "single points in PBEsol, RPBE, optB86b-vdW, in our DFT code, 2 runs (96 atoms): 14 to 15 s each on one H100.", "relaxations of a reference crystal or molecule in each functional, in our DFT code, 4 runs (1 to 2 atoms): 10 to 21 s each on 8 vCPUs (AMD EPYC).", "a search for single sites' forms with the learned potential PET-OMat-S 1.0, which only proposes structures (96 atoms): 48 s on 4 vCPUs (Intel Xeon).", "r²SCAN relaxations of one site, in our DFT code (96 atoms): 71 s on 8 vCPUs (AMD EPYC)."]}